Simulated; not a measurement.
{"formula": "IrP3O9", "space_group": "P-1", "property": "lattice thermal conductivity", "of": {"temperature_K": 600}, "method": {"name": "the phonons' Boltzmann equation with three-phonon, four-phonon and isotope scattering, and wave-like tunnelling between branches, on forces from r²SCAN", "program": "The DFT code, phono3py 4.13 and FourPhonon 1.3, with our own scripts for the force constants", "known_error": "In our test of r²SCAN near 300 K on 44 crystals that are bonded in three dimensions, it lay typically 13% above single crystals' measured values and 50% above polycrystals', and one in ten was off by a factor of 2."}, "notes": ["The crystal is taken as perfectly ordered, and any mixing of its elements on one kind of site, as in a solid solution, would usually lower the conductivity, and greatly if their masses differ widely.", "The conductivity is a mean over directions, for the perfect lattice as it is at 0 K, whether or not that survives to this temperature.", "The force constants were fitted to the forces in 142 randomly displaced supercells, with Born charges found by perturbation theory with r²SCAN.", "The strongest bonds set the cubic forces' share, which says little of a loosely held atom.", "The carriers' medians are weighted by the heat that each mode carries, and that of the free path needn't be the product of the other two. These medians follow whichever modes still carry the heat, so more scattering can raise them.", "Branches are counted from the lowest at each wavevector.", "The phonons' mesh has 225 wavevectors, and a listed mode's share of the heat is that of all its equivalent wavevectors together. The modes nearest Γ also stand for the longer waves that the mesh misses, so their shares, and those of the lowest frequencies, depend on the mesh. The four-phonon rates are sampled at random, so the lifetime and share of a mode that is scattered mostly that way can be far off.", "Tunnelling between branches is in the conductivity, and is left out of the shares of the heat and of the medians.", "An element's sites are numbered in the order in which the structure lists them.", "Wavevectors q are in the reciprocal axes of the conventional cell.", "The values leave out spin–orbit coupling.", "The remaining notes are on the crystal's structure and ground state.", "In our tests on compounds of Rh, Ir, Pd, Pt or Au with oxygen or a halogen, the gap in r²SCAN was typically 30 to 50% narrower than HSE06's, which may itself be too wide.", "With spin–orbit coupling a gap in r²SCAN is usually too narrow, so it needn't be nearer the real one than the gap without."], "structure": {"cell": {"a": 5.012, "b": 7.053, "c": 10.382, "alpha": 98.48, "beta": 92.13, "gamma": 92.15}, "sites": [["Ir", "1a", 0, 0, 0], ["Ir", "1g", 0, 0.5, 0.5], ["P", "2i", 0.2363, 0.3076, 0.2303], ["P", "2i", 0.4767, 0.0478, 0.8202], ["P", "2i", 0.4997, 0.3349, 0.6411], ["O", "2i", 0.0858, 0.2925, 0.3505], ["O", "2i", 0.0904, 0.2688, 0.1003], ["O", "2i", 0.1873, 0.0789, 0.8429], ["O", "2i", 0.2042, 0.3538, 0.6254], ["O", "2i", 0.3297, 0.8779, 0.0689], ["O", "2i", 0.3385, 0.6613, 0.4769], ["O", "2i", 0.3807, 0.5133, 0.2387], ["O", "2i", 0.452, 0.8608, 0.3062], ["O", "2i", 0.485, 0.1721, 0.2305]], "relaxed_in": "r²SCAN", "starting_structure": "a calculated one from the Materials Project"}, "values": {"conductivity_W_per_m_K": 2.7, "conductivity_by_axis_W_per_m_K": {"a": 2.6, "b": 2.6, "c": 2.8}, "principal_conductivities_W_per_m_K": [2.5, 2.5, 3.0], "isotopically_pure_conductivity_W_per_m_K": 2.7, "conductivity_in_100_nm_grains_W_per_m_K": 2.2, "conductivity_by_axis_within_one_100_nm_grain_W_per_m_K": {"a": 2.0, "b": 2.3, "c": 2.1}, "frequency_below_which_heat_is_carried_in_100_nm_grains_cm-1": {"50%": 64, "90%": 353}, "percent_of_heat_by_the_lowest_three_branches_in_100_nm_grains": 55, "lattice_thermal_diffusivity_mm2_per_s": 1.1, "isochoric_heat_capacity_MJ_per_m3_K": 2.5, "heat_carriers": {"median_free_path_nm": 17, "median_speed_km_per_s": 2.8, "median_lifetime_ps": 5.4, "percent_of_heat_capacity_that_carries_half_the_heat": 0.69}, "frequency_below_which_heat_is_carried_cm-1": {"50%": 50, "90%": 290}, "percent_of_heat_by_frequency_cm-1": {"0 to 100": 72, "100 to 200": 13, "200 to 300": 5, "300 to 400": 3, "400 to 500": 1, "500 to 600": 1, "600 to 700": 0, "700 to 800": 1, "over 800": 5}, "percent_of_heat_by_branch": {"1": 18, "2": 22, "3": 24, "4": 4, "5": 3, "6": 4, "7 to 78": 24}, "modes_that_carry_the_most_heat": [{"branch": 3, "at": "q = (1/9, 0, 0)", "equivalent_wavevectors": 2, "frequency_cm-1": 32, "speed_km_per_s": 4.5, "lifetime_ps": 32, "percent_of_heat": 5.2}, {"branch": 2, "at": "q = (0, 0, 1/5)", "equivalent_wavevectors": 2, "frequency_cm-1": 25, "speed_km_per_s": 4.2, "lifetime_ps": 38, "percent_of_heat": 4.6}, {"branch": 1, "at": "q = (0, 0, 1/5)", "equivalent_wavevectors": 2, "frequency_cm-1": 22, "speed_km_per_s": 3.7, "lifetime_ps": 33, "percent_of_heat": 3.0}, {"branch": 2, "at": "q = (1/9, 0, 0)", "equivalent_wavevectors": 2, "frequency_cm-1": 26, "speed_km_per_s": 3.6, "lifetime_ps": 28, "percent_of_heat": 3.0}, {"branch": 3, "at": "q = (0, 1/5, 0)", "equivalent_wavevectors": 2, "frequency_cm-1": 37, "speed_km_per_s": 4.0, "lifetime_ps": 14, "percent_of_heat": 2.4}, {"branch": 3, "at": "q = (0, 0, 1/5)", "equivalent_wavevectors": 2, "frequency_cm-1": 28, "speed_km_per_s": 4.9, "lifetime_ps": 13, "percent_of_heat": 2.2}, {"branch": 2, "at": "q = (1/9, 0, −1/5)", "equivalent_wavevectors": 2, "frequency_cm-1": 32, "speed_km_per_s": 3.6, "lifetime_ps": 20, "percent_of_heat": 1.9}, {"branch": 3, "at": "q = (0, 1/5, −1/5)", "equivalent_wavevectors": 2, "frequency_cm-1": 51, "speed_km_per_s": 4.6, "lifetime_ps": 8.5, "percent_of_heat": 1.7}], "heat_capacity_weighted_anharmonic_linewidth_percent_of_frequency": 3.6, "that_linewidth_without_four_phonon_scattering_percent": 2.1, "cubic_forces_at_classical_thermal_displacements_percent_of_harmonic": 18, "four_phonon_percent_of_heat_carrying_phonons_scattering": 41, "tunnelling_percent_of_conductivity": 20}, "ground_state": {"method": "r²SCAN", "program": "dft", "energy_above_hull_meV_per_atom": 0, "magnetic_order": "none"}, "notes_on_the_results": {"notes": ["The direction of the lowest principal value lies 47° from b.", "The conductivity would be 81% higher without four-phonon scattering, and unchanged in the relaxation-time approximation.", "Our own correction for the longest sound waves, which phono3py's mesh samples poorly, gives 12% of the conductivity.", "The grains' walls are taken to scatter every phonon. The conductivity in grains includes 0.55 W/(m K) of tunnelling, which was calculated again with the walls' scattering added to the modes' widths. The values by axis within one grain include tunnelling.", "Tunnelling isn't calculated again for the mean values without four-phonon scattering and with one isotope of each element, but is held at 0.55 W/(m K).", "By the fitted force constants, the lowest optical mode at Γ is 69 cm⁻¹, with 71% of its kinetic energy on O (27% on O1 and 16% on O2) and 29% on P (16% on P1); and the lowest mode of the waves that double the cell, at q = (0, 1/2, 1/2), is 29 cm⁻¹, with 51% of its kinetic energy on Ir (36% on Ir2 and 15% on Ir1), 34% on O and 15% on P. Under 40 cm⁻¹ the fit can be off by tens of cm⁻¹, and can hide a weak instability. A mode can be low because its atoms are heavy, so these shares needn't show which atom is held most loosely.", "A separate calculation of its harmonic spectrum, by frozen waves, found no imaginary mode at its own wavevectors."]}, "run_times": {"this_property": ["Drawing of randomly displaced supercells: 4 s on 4 vCPUs (AMD EPYC).", "r²SCAN single point, 142 runs: from 5 s (78 atoms, 3 k-points) to 26 s (130 atoms, 6 k-points) on 16 vCPUs (AMD EPYC), summing to 30 min.", "r²SCAN single point, 4 runs: from 15 s (104 atoms, 1 k-point) to 20 s (78 atoms, 2 k-points) on 4 vCPUs (AMD EPYC), summing to 70 s.", "r²SCAN DFPT permittivity and Born charges with their ground state (26 atoms, 48 k-points, further k-points of its own for the field's response): 28 s on 16 vCPUs (AMD EPYC).", "phono3py and FourPhonon, phonon Boltzmann transport with three-phonon scattering and randomly sampled four-phonon processes, after a fit of force constants to given forces (26 atoms, 225 three-phonon q-points): 21 min on 16 vCPUs (Intel Xeon).", "Together these used 14 vCPU-hours."]}}